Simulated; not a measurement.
{"formula": "SrBi2Ta2O9", "space_group": "Aea2", "property": "band gap", "method": {"name": "HSE06, without phonons or spin–orbit coupling, but for the values that name the coupling", "program": "dft", "known_error": "In our tests on 25 oxides of early transition metals to which it gave 2 to 4 eV, HSE06 missed the measured gap, mostly an edge of absorption, by 0.4 eV on average, and was usually too wide."}, "notes": ["The change that spin–orbit coupling makes to the gap is from HSE06 made self-consistent with it.", "Coordinates of k are in the reciprocal axes of the conventional cell."], "values": {"band_gap_eV": 3.73, "gap_type": "indirect", "valence_top_at": "zone-boundary point k = (0.5, 0.5, 0.5)", "conduction_bottom_at": "Γ", "least_direct_gap_eV": 3.83, "least_direct_gap_at": "Γ", "band_gap_with_spin_orbit_eV": 3.72, "least_direct_gap_with_spin_orbit_eV": 3.83}, "measured": ["Measured on SrBi2Ta2O9 (Cmc21): band gap 3.94 eV (photoconductivity)."], "structure": {"cell": {"a": 5.554, "b": 25.159, "c": 5.585}, "sites": [["Sr", "4a", 0, 0, 0], ["Bi", "8b", 0.0064, 0.2003, 0.1081], ["Ta", "8b", 0.0004, 0.0833, 0.5016], ["O", "4a", 0, 0, 0.4866], ["O", "8b", 0.0113, 0.158, 0.477], ["O", "8b", 0.2385, 0.424, 0.7305], ["O", "8b", 0.2406, 0.0744, 0.7507], ["O", "8b", 0.2455, 0.2501, 0.8035]], "relaxed_in": "r²SCAN", "starting_structure": "a calculated one from the Alexandria database"}, "ground_state": {"method": "r²SCAN", "program": "dft", "energy_above_hull_meV_per_atom": 5, "band_gap_eV": 2.86, "band_gap_with_spin_orbit_eV": 2.84, "magnetic_order": "none"}, "notes_on_the_results": {"notes": ["The remaining notes are on the crystal's structure and ground state.", "The crystal lies 5 meV per atom above another structure of this formula, a measured one (COD 1525918) in space group Cmc2_1."]}, "run_times": {"this_property": ["HSE06 single point with band energies, 2 runs (28 atoms): 48 s (15 k-points, bands at 3 k-points) and 66 s (32 k-points, bands at 2 k-points) on 16 vCPUs (AMD EPYC).", "HSE06+SOC single point with band energies (28 atoms, 15 k-points, bands at 3 k-points): 15 min on 8 vCPUs (AMD EPYC).", "Together these used 2.5 vCPU-hours."]}}